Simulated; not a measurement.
{"material": "amorphous Zr₄₀La₃₈Ba₁₅Ge₇ oxide", "nominal_atomic_percent": {"Ba": 5.64, "Ge": 2.63, "La": 14.29, "O": 62.41, "Zr": 15.04}, "how_its_cells_were_made": "The learned potential PET-MAD-S 1.6 cooled 6 melts of about 98 atoms (starting temperature 3900 to 4300 K) at 85 to 96 K/ps, with its pressure corrected to DFT's, to 45% of their starting temperature, and then to 300 K in a few ps. VASP, in r²SCAN+rVV10 without spin, then relaxed each glass's atoms and volume at 0 K. Springs kept the hot anions from pairing. So fast a quench leaves more disorder than a real glass has, and the composition may really crystallise or unmix.", "cell": "Number 1 of 6. One cell's values scatter about the glass's.", "atoms_in_the_cell": {"Ba": 6, "Ge": 3, "La": 14, "O": 63, "Zr": 15}, "structure": {"method": "A learned potential's quench, last relaxed in r²SCAN+rVV10 by our DFT code.", "cubic_cell_side_angstrom": 11.666, "positions_angstrom": {"Ba": [[3.53, 4.44, 0.49], [2.42, 6.47, 8.36], [7.96, 3.16, 4.5], [2.13, 2.64, 7.96], [8.88, 7.6, 4.28], [5.53, 8.64, 6.94]], "Ge": [[4.01, 0.94, 9.83], [3.86, 3.52, 5.02], [4.04, 8.25, 10.8]], "La": [[6.54, 6.6, 9.91], [11.45, 10.26, 2.89], [11.0, 4.47, 10.19], [9.09, 5.35, 7.47], [2.56, 6.78, 3.85], [2.42, 10.95, 5.58], [1.37, 2.38, 3.12], [0.97, 10.51, 8.91], [8.89, 10.53, 6.8], [3.37, 11.11, 1.06], [11.07, 1.56, 5.76], [6.77, 2.87, 9.43], [6.84, 0.9, 1.16], [6.99, 10.53, 9.92]], "O": [[2.61, 1.7, 1.14], [6.86, 0.72, 4.93], [10.96, 9.04, 7.84], [0.07, 0.68, 1.44], [10.01, 3.93, 5.89], [6.96, 10.42, 0.63], [6.05, 2.83, 7.05], [1.43, 3.34, 10.37], [1.88, 9.19, 7.16], [1.45, 6.6, 5.96], [6.99, 4.93, 8.4], [1.85, 6.55, 1.6], [8.67, 8.65, 1.91], [7.57, 5.38, 3.04], [6.77, 11.56, 7.74], [5.22, 8.82, 9.63], [1.05, 0.32, 7.08], [0.01, 0.79, 9.77], [2.45, 0.35, 10.44], [4.57, 6.78, 5.25], [10.55, 2.33, 3.51], [5.48, 4.19, 4.67], [4.16, 6.51, 10.73], [0.4, 6.19, 11.27], [10.52, 9.62, 5.1], [9.44, 6.5, 9.64], [6.55, 4.35, 11.3], [0.2, 4.84, 7.91], [7.29, 6.79, 0.62], [10.45, 2.31, 11.34], [1.03, 3.14, 5.6], [10.52, 6.77, 6.07], [5.11, 0.19, 10.97], [7.96, 8.58, 8.09], [1.54, 9.67, 1.42], [2.35, 8.68, 10.43], [4.04, 0.5, 8.11], [7.89, 1.08, 10.58], [0.47, 3.61, 1.27], [4.57, 6.03, 2.43], [4.94, 6.41, 8.04], [4.81, 10.73, 5.52], [1.39, 8.96, 4.39], [9.72, 5.47, 0.87], [0.93, 0.24, 4.12], [3.61, 4.34, 6.58], [8.87, 0.27, 2.13], [11.11, 7.67, 1.78], [8.14, 8.58, 10.82], [8.15, 2.9, 1.74], [0.3, 5.4, 3.7], [3.83, 1.78, 5.33], [10.93, 8.69, 10.97], [7.22, 5.92, 5.83], [2.91, 4.09, 3.68], [7.47, 9.56, 5.27], [4.57, 8.89, 0.67], [5.2, 11.37, 2.53], [9.65, 0.99, 7.45], [9.18, 3.19, 9.06], [6.18, 8.42, 3.26], [9.35, 10.71, 9.31], [4.32, 2.66, 9.87]], "Zr": [[9.6, 8.54, 9.27], [0.13, 4.97, 5.8], [5.55, 0.95, 6.57], [0.07, 5.52, 1.74], [9.7, 1.18, 9.52], [7.8, 4.81, 1.15], [1.0, 8.04, 0.33], [5.63, 5.05, 6.79], [9.47, 7.59, 0.47], [6.21, 10.64, 4.16], [0.26, 8.36, 6.06], [0.94, 1.75, 11.43], [6.65, 8.64, 1.32], [5.82, 6.25, 3.8], [10.01, 1.78, 1.69]]}}, "density": {"method": "The volume that VASP's r²SCAN+rVV10 gave after the learned potential's quench.", "known_error": "It was 4% from the measured density (root mean square) in 45 oxide glasses and dense films.", "g_per_cm3": 5.61}, "thermal_conductivity": {"method": "Calculated by the harmonic theory of Allen and Feldman, in r²SCAN+rVV10 without spin, by our plane-wave PAW DFT code. That relaxed the cell's atoms again at its volume, to 0.003 eV/Å, and found its force constants by perturbation theory, at 500 eV and Γ. They were interpolated to 4×4×4 wavevectors, with the long-ranged forces of the Born charges. A mode's diffusivity sums its couplings to the others by the heat flux, and we gave that sum's delta function a Gaussian's standard deviation of 0.91 meV, which is four spacings of the lower half of the modes. The modes have Bose–Einstein statistics, and the structure is frozen at every temperature. Anharmonicity, the long free paths of sound waves, any electrons' heat and a film's interfaces are left out.", "known_error": "It usually reads low, and it failed its check on films. For about 55 bulk oxide glasses at room temperature, it gave a median 0.8 of the measured value, and 0.65 to 1.1 for eight in ten. About a quarter of those were measured as diffusivities, which we multiplied by our own heat capacities. For 19 oxide and nitride films the median was 0.8 too, but that range was 0.5 to 1.6, and it predicted the changes between one laboratory's films no better than assuming none. In–Zn and In–Ga–Zn oxides read 0.45 to 0.75, and no oxide of Hf or Zr could be checked. Other temperatures are nearly unchecked, and the cold values can be much lower still, as Si₃N₄'s was at 100 K.", "at_300_k_w_per_m_k": 0.67, "along_x_y_and_z_at_300_k_w_per_m_k": [0.623, 0.672, 0.716], "by_temperature_w_per_m_k": {"100 K": 0.368, "150 K": 0.49, "200 K": 0.574, "250 K": 0.631, "300 K": 0.67, "400 K": 0.717, "500 K": 0.743, "600 K": 0.758}}, "dielectric_response": {"method": "Perturbation theory in r²SCAN+rVV10 by our DFT code, on a shifted 2×2×2 mesh, with the ions' part from the harmonic modes at Γ. One soft mode can dominate that part in a cell.", "known_error": "These weren't themselves checked against measurements. In 356 oxide cells both constants were a median 2% above those of a method in VASP, whose static constant erred by about 25% against measured oxides. That one was 1.6 to 1.8 times too high for five of nine films with much La or Zr, and only 0.4 to 0.6 of the four highest measured constants, those of Nb₂O₅, SrTa₂O₆, LaLuO₃ and a bismuth borate.", "electronic_dielectric_constant": 4.04, "static_dielectric_constant": 21.6, "mean_born_charges_e": {"Ba": 2.79, "Ge": 3.23, "La": 4.11, "O": -2.46, "Zr": 4.75}}, "run_times": ["r²SCAN+rVV10 relaxation, perturbation theory with a field and Allen–Feldman sums in our DFT code (101 atoms): 689 s on 16 vCPUs (AMD EPYC)."]}